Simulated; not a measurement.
{"formula": "Cr2O3", "space_group": "R-3c", "property": "the electronic and static permittivities, Born charges and optical vibrations at Γ", "method": {"name": "the dielectric response, starting from the crystal as relaxed in r²SCAN+D4", "program": "our DFT code", "run_in": "PBEsol+U", "as_run": ["Perturbation theory here doesn't take r²SCAN+D4 with spin, so the crystal was relaxed again in PBEsol+U, with a U of 2.8 eV on Cr. Its cell is then 1.1% larger, and its gap on the k-mesh is 2.66 eV."], "in_general": "Perturbation theory gives the electronic permittivity and Born charges, without dispersion corrections. Where it can't take the ground state's functional, the crystal is relaxed in another. Harmonic vibrations give the ions' part. Against measurements, r²SCAN's electronic permittivity was typically 5% off (HSE06's 2%), at worst 31% high or 66% low, and the top frequency 3%. Across 120 crystals, r²SCAN's static permittivity was typically 4% off below 20, and 21% above. Our DFT code gives the electrons' response and force constants. A repeat uses VASP. Our own scripts take slopes where VASP gives only forces or Berry phases, impose symmetry and sum rules, find the modes, and apply Gonze and Lee's formulas.", "caveats": ["In our tests on other crystals, without a U, PBEsol's electronic permittivity was typically 10% above measurement, and more at narrow gaps."]}, "notes": ["Our DFT code calculated the response to a field and the vibrations at Γ by perturbation theory in PBEsol+U, for the relaxed crystal, in its magnetic order."], "structure": {"cell": {"a": 4.929, "c": 13.605}, "sites": [["Cr", "12c", 0, 0, 0.1531], ["O", "18e", 0.3078, 0, 0.25]], "relaxed_in": "r²SCAN+D4", "starting_structure": "a measured one from the Crystallography Open Database"}, "values": {"electronic_permittivity": 6.67, "static_permittivity": 11.2, "refractive_index": 2.582, "birefringence": 0.07, "lowest_optical_vibration_at_Γ_in_cm⁻¹": 257, "highest_vibration_at_Γ_without_the_longitudinal_shift_in_cm⁻¹": 658, "highest_vibration_at_Γ_with_the_longitudinal_shift_in_cm⁻¹": 710}, "notes_on_the_results": {"notes": ["Perturbation theory here doesn't take r²SCAN+D4 with spin, so the crystal was relaxed again in PBEsol+U, with a U of 2.8 eV on Cr. Its cell is then 1.1% larger, and its gap on the k-mesh is 2.66 eV. In our tests on other crystals, without a U, PBEsol's electronic permittivity was typically 10% above measurement, and more at narrow gaps.", "Electronic permittivity ε∞, with the ions held: 6.55 in the plane of a and b and 6.91 along c, with a mean of 6.67. Well below the gap and above the vibrations, the mean gives a refractive index of 2.582, and the birefringence is 0.070, with the higher index for a field along c.", "Born charges in e, as means over directions: Cr +3.06, O −2.04 (principal values −2.81, −2.34 and −0.97).", "Static permittivity, with the ions free and the cell held: 10.6 in the plane of a and b and 12.4 along c, with a mean of 11.2. Of the 4.51 that the ions add to the mean, 2.01 comes from the vibration at 532 cm⁻¹ (kinetic energy 80% O and 20% Cr), 1.51 from that at 530 cm⁻¹ (82% O and 18% Cr) and 0.64 from that at 609 cm⁻¹ (89% O and 11% Cr). The lowest vibration that adds 0.1 or more is at 403 cm⁻¹ (87% O and 13% Cr), and adds 0.33. The polar vibrations' mean frequency, weighted by what each adds and taken over inverse squares, is 526 cm⁻¹.", "Optical vibrations at Γ, without the longitudinal shift, run from 257 to 658 cm⁻¹, and number 27. The lowest one's kinetic energy is 94% Cr, and the highest one's 100% O. With the field that a long polar wave brings, the highest frequency in any direction is 710 cm⁻¹, and that vibration's kinetic energy is 72% O and 28% Cr."]}, "run_times": {"this_calculation": ["Our DFT code, PBEsol+U single point, 2 runs (10 atoms, spin-polarised): 12 s (100 k-points) and 62 s (432 k-points) on 4 vCPUs (Intel Xeon).", "Our DFT code, PBEsol+U relaxation (10 atoms, 100 k-points, spin-polarised, 6 steps): 26 s on 4 vCPUs (Intel Xeon).", "Our DFT code, PBEsol+U single point with band energies, 3 runs (10 atoms, 432 k-points, spin-polarised): from 32 s (bands at 31 k-points) to 1.7 min (bands at 92 k-points) on 4 vCPUs (Intel Xeon), summing to 3.6 min.", "Our DFT code, PBEsol+U DFPT Γ-point phonons, permittivity and Born charges with their ground state (10 atoms, 196 k-points, spin-polarised): 5.8 min on 16 vCPUs (Intel Xeon).", "Together these used 1.9 vCPU-hours."]}}